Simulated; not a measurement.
{"formula": "Ca2BN2H", "space_group": "Pnma", "property": "Seebeck coefficient against doping and temperature", "of": {"carriers": "holes"}, "method": {"name": "Boltzmann equation at a constant relaxation time, on HSE06's bands with spin–orbit coupling, as our own script fitted them to its levels and r²SCAN's", "program": "The DFT code and BoltzTraP2 26.3.1", "known_error": "In our only tests with gaps over 1 eV in r²SCAN, on three oxides and TiCoSb, whose gaps reach 2.2 eV, it fell short of all 14 measured coefficients, typically by a third. Our checks add no k-points between the lines that a note describes, so a value can occasionally be off by several times what they show, above all where many bands cross near an edge, as in a supercell."}, "notes": ["Each mass is that of one parabolic band with as many holes and the same conductivity or Seebeck coefficient.", "The values without an axis are for grains of all orientations side by side.", "While one sign of carrier conducts, the coefficient depends on how the relaxation time changes with energy, and not on its length. The second set of values has scattering in proportion to the density of states, which in doped crystals missed measurements by more, nearly always falling short, and sometimes had the wrong sign.", "Doping only moves the Fermi level in the static crystal's bands, which is crude at 10²¹ per cm³. Phonon drag and polarons are left out, and whether the crystal can be so doped or so heated isn't calculated.", "The remaining notes are on the crystal's structure and ground state.", "The gap in r²SCAN is typically 20 to 30% too narrow, by our tests."], "caution": "Some of these results are doubtful; see the notes after them.", "values": {"net_doping_per_cm3": [1e+18, 1e+19, 1e+20, 1e+21], "seebeck_coefficient_microvolt_per_K": {"300 K": [533, 338, 173, 93], "600 K": [684, 487, 299, 142], "900 K": [752, 554, 358, 176]}, "seebeck_coefficient_with_scattering_by_density_of_states_microvolt_per_K": {"300 K": [455, 259, 84, 46], "600 K": [570, 373, 187, 72], "900 K": [649, 451, 259, 104]}, "seebeck_coefficient_by_axis_microvolt_per_K": {"a": {"300 K": [552, 358, 197, 96], "600 K": [700, 502, 311, 133], "900 K": [748, 549, 352, 159]}, "b": {"300 K": [525, 330, 166, 100], "600 K": [690, 493, 307, 158], "900 K": [766, 568, 373, 192]}, "c": {"300 K": [525, 329, 154, null], "600 K": [647, 449, 260, 119], "900 K": [723, 525, 331, 163]}}, "conductivity_over_relaxation_time_1e18_per_ohm_m_s": {"300 K": [0.02, 0.2, 1.8, 15], "600 K": [0.016, 0.16, 1.6, 14], "900 K": [0.014, 0.14, 1.4, 12]}, "conductivity_over_relaxation_time_by_axis_1e18_per_ohm_m_s": {"a": {"300 K": [0.018, 0.18, 1.7, 19], "600 K": [0.017, 0.17, 1.7, 16], "900 K": [0.015, 0.15, 1.5, 13]}, "b": {"300 K": [0.028, 0.27, 2.4, 19], "600 K": [0.021, 0.21, 2.1, 19], "900 K": [0.019, 0.19, 1.9, 18]}, "c": {"300 K": [0.015, 0.15, 1.4, 6.6], "600 K": [0.0099, 0.099, 0.92, 6.3], "900 K": [0.0072, 0.072, 0.69, 5.5]}}, "fermi_level_below_the_valence_band_top_eV": {"300 K": [-0.09, -0.03, 0.04, 0.17], "600 K": [-0.26, -0.14, -0.02, 0.15], "900 K": [-0.46, -0.28, -0.1, 0.11]}, "conductivity_mass_in_electron_masses": {"300 K": [1.4, 1.4, 1.6, 1.9], "600 K": [1.7, 1.8, 1.8, 2.0], "900 K": [2.0, 2.1, 2.1, 2.3]}, "seebeck_mass_in_electron_masses": {"300 K": [1.4, 1.4, 1.6, 3.3], "600 K": [2.2, 2.2, 2.3, 2.8], "900 K": [2.5, 2.5, 2.5, 2.6]}, "highest_power_factor_over_relaxation_time_1e10_W_per_m_K2_s": {"300 K": 13, "600 K": 28, "900 K": 38}, "doping_at_that_power_factor_per_cm3": {"300 K": 1e+21, "600 K": 1e+21, "900 K": 1e+21}, "seebeck_coefficient_at_that_power_factor_microvolt_per_K": {"300 K": 93, "600 K": 145, "900 K": 176}, "with_a_coefficient_of_at_least_100_microvolt_per_K": {"highest_power_factor_over_relaxation_time_1e10_W_per_m_K2_s": {"300 K": 12}, "doping_at_that_power_factor_per_cm3": {"300 K": 8e+20}, "seebeck_coefficient_at_that_power_factor_microvolt_per_K": {"300 K": 101}}, "gap_of_these_bands_eV": 4.23}, "structure": {"cell": {"a": 9.158, "b": 3.654, "c": 9.953}, "sites": [["Ca", "4c", 0.0264, 0.25, 0.1557], ["Ca", "4c", 0.1768, 0.25, 0.5241], ["B", "4c", 0.2344, 0.25, 0.8236], ["N", "4c", 0.1525, 0.25, 0.9359], ["N", "4c", 0.321, 0.25, 0.7171], ["H", "4c", 0.4592, 0.25, 0.104]], "relaxed_in": "r²SCAN", "starting_structure": "a measured one from the Crystallography Open Database"}, "ground_state": {"method": "r²SCAN", "program": "dft", "energy_above_hull_meV_per_atom": 0, "magnetic_order": "none"}, "notes_on_the_results": {"notes": ["The bands are r²SCAN's, corrected by a fit to HSE06's own levels at 38 k-points. Near the edges the fit misses a point that is left out of it by about 6 meV, on average.", "The bands have a gap of 4.23 eV, against a gap of 3.42 eV in r²SCAN with spin–orbit coupling.", "Within 0.3 eV of their top, the valence bands have maxima at Γ (one valley), at Γ (one valley, 0.14 eV lower) and at the zone-boundary point k = (0, 0, 0.5) (one valley, shared by 2 bands, 0.20 eV lower). Here k is in the reciprocal axes of the conventional cell. Valleys with a barrier of under 15 meV between them count as one. Where two bands cross, the interpolation can make the crossing look like a valley.", "The sums count the calculated bands' states within 1.2 eV of the band edges, with BoltzTraP2's limit on the Fermi function's argument (fd._FD_XMAX) set to 60. For the second set, our script finds the mean squared velocity at each energy in bins of 0.005 meV, on up to eight randomly shifted k-meshes.", "BoltzTraP2 interpolated the bands from 408 k-points that symmetry leaves distinct, and misses further points near the edges by about 2 meV. The crystal's lattice planes lie up to 10.0 Å apart, so each k-point near a band edge was put on a line of 12 across the zone, at right angles to those planes. As a check, the sums were repeated with lines of half as many, and with a Fourier series that is smoother from one line to the next, each time with other random shifts. That changes the given tables of Seebeck coefficients and conductivities by 5% or less, with a coefficient's size taken as at least 86 μV/K and at most 500. Any that it changes by over 5%, or doesn't give, is null, as is an axis's coefficient wherever its conductivity is. So is any mass or power factor that rests on one, or itself changes by over 10%, or whose best doping isn't settled.", "The highest power factor is sought among the dopings of 10¹⁷ to 10²¹ per cm³ that give the coefficient the carriers' own sign, and leave the Fermi level within 0.5 eV of the gap. At 300 and 900 K it is still rising at one of those limits. At 300 K its coefficient is under 100 μV/K in size, so the carriers' own conduction of heat would leave a poor thermoelectric."]}, "run_times": {"this_property": ["r²SCAN+SOC single point with band energies, 7 runs (24 atoms, 32 k-points): from 6 s (bands at 6 k-points) to 26 s (bands at 66 k-points) on 16 vCPUs, summing to 1.8 min.", "Gaussian-process model of a hybrid's correction to the bands, 3 runs: 1 s each on 4 vCPUs (AMD EPYC), summing to 3 s.", "HSE06+SOC single point with band energies, 2 runs (24 atoms, 12 k-points, light settings): 76 s (bands at 18 k-points) and 1.9 min (bands at 12 k-points) on 16 vCPUs.", "r²SCAN+SOC single point with band energies, 3 runs (24 atoms, 32 k-points): from 35 s to 96 s (both of those: bands at 87 k-points) on 16 vCPUs (Intel Xeon), summing to 3.0 min.", "BoltzTraP2, band interpolation and Boltzmann transport, 3 runs (24 atoms, 16 bands): from 21 s to 23 s (both of those: 408 irreducible k-points) on 4 vCPUs (AMD EPYC), summing to 65 s.", "BoltzTraP2, band interpolation and search for valleys (24 atoms, 16 bands, 152 irreducible k-points): 3 s on 4 vCPUs (AMD EPYC).", "Together these used 2.2 vCPU-hours."]}}